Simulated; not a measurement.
{"formula": "Mg3RhIr2Ga3", "space_group": "P-62m", "property": "orbital make-up of the electronic states", "method": {"name": "r²SCAN, with Löwdin's projections of the states", "program": "our DFT code", "known_error": "In our tests on 61 crystals, our DFT code and VASP agreed within 0.05 eV on a centre and 1 point on a share nine times in ten, but another choice of orbitals often changes a share by 10 to 60% of itself, and typically moves a centre by 0.1 eV, or by 0.3 for an early metal's d and 0.7 for a metal's p."}, "notes": ["Our DFT code projects the states on free atoms' orbitals, made orthogonal by Löwdin's method, and our own script averages over energy, so counts and shares are approximate.", "A shell's centre is the mean energy of the middle 80% of its filled states, over all its element's atoms, and its marks are the means around their 10% and 90% points. Its count includes its share of the bonds, so a formally empty shell has one too.", "Energies are from the Fermi level, and states are counted down to −12 eV, or −17 for Ga 4s and Ga 4p. A shell may have gaps between its marks, so its centre is a mean and needn't be a level. Weight in a distant band can pull a mark far out, and the centre too.", "Densities of states are of both spins, and are converged to about 5%, except beside narrow peaks and in dips. Those at the Fermi level are averaged over about 0.1 eV, so beside a steep edge they take in its tail.", "The rest of the states lies in shells that aren't named, such as most elements' outer s, or in no orbital, as between the atoms. Most metals' empty p shells aren't projected on, so their neighbours' counts and shares take in part of that weight.", "These states are calculated without spin–orbit coupling, which would split Ir 5d."], "structure": {"cell": {"a": 7.256, "c": 3.053}, "sites": [["Mg", "3f", 0.3797, 0, 0], ["Rh", "1a", 0, 0, 0], ["Ir", "2d", "1/3", "2/3", 0.5], ["Ga", "3g", 0.7107, 0, 0.5]], "relaxed_in": "r²SCAN", "starting_structure": "a calculated one from the Alexandria database"}, "values": {"filled_shells": {"Rh 4d": {"electrons_per_atom": 8.5, "centre_eV": -2.71, "lower_mark_eV": -4.7, "upper_mark_eV": -1.3}, "Ir 5d": {"electrons_per_atom": 8.4, "centre_eV": -2.53, "lower_mark_eV": -4.3, "upper_mark_eV": -1.1}, "Ga 4s": {"electrons_per_atom": 1.3, "centre_eV": -6.87, "lower_mark_eV": -9.2, "upper_mark_eV": -2.1}, "Ga 4p": {"electrons_per_atom": 2.5, "centre_eV": -3.7, "lower_mark_eV": -7.0, "upper_mark_eV": -0.7}}, "states_at_the_fermi_level_per_eV_per_atom": 0.37, "mean_states_per_eV_per_atom_in_ranges_from_the_fermi_level": {"−1.5 to 0 eV": 0.53, "−0.3 to 0 eV": 0.35, "0 to 0.3 eV": 0.39, "0 to 1.5 eV": 0.35}, "shares_at_the_fermi_level_percent": {"Ga 4p": 39, "Ir 5d": 24, "Rh 4d": 12, "Ga 4s": 7, "the rest": 18}, "states_at_the_fermi_level_per_eV_per_atom_of_its_element": {"Rh 4d": 0.41, "Ir 5d": 0.41, "Ga 4s": 0.075, "Ga 4p": 0.44}}, "ground_state": {"method": "r²SCAN", "program": "our DFT code", "energy_above_hull_meV_per_atom": 64, "magnetic_order": "none"}, "notes_on_the_results": {"notes": ["Within 1.5 eV of the Fermi level the density of states, per eV and atom and averaged over about 0.1 eV, is highest (0.98) at −1.20 eV. It stays above half of that from −1.58 to −0.98 eV, which reaches beyond those 1.5 eV. Within 1.5 eV of the Fermi level it is lowest (0.24) at +1.20 eV."]}, "run_times": {"this_property": ["Our DFT code, r²SCAN single point with density of states (9 atoms, 432 k-points, 2,541-point k-mesh for the density of states): 20 s on 16 vCPUs (AMD EPYC)."]}}